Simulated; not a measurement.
{"formula": "Ca2PtSnO6", "space_group": "P2_1/c", "property": "point defect", "of": {"defect": "N on O's site", "site": ["O", "4e", 0.1398, 0.2014, 0.4462]}, "method": {"name": "HSE06 supercell at one k-point, with the atoms held where r²SCAN left them after a search in PBEsol, and corrected for its size", "program": "VASP 6.6.1, with our DFT code for the band gap and the permittivities, and pydefect 0.10.1 for the correction"}, "notes": ["Only the nearest neighbours are listed, so longer bonds may be left out.", "In such a compound of Pt, HSE06's gap may be too wide as well as too narrow, and the levels' depths err with it.", "The remaining notes are on the crystal's structure and ground state.", "In our tests on compounds of Rh, Ir, Pd, Pt or Au with oxygen or a halogen, the gap in r²SCAN was typically 30 to 50% narrower than HSE06's, which may itself be too wide."], "caution": "Some of these results are doubtful; see the notes after them.", "values": {"host_band_gap_eV": 2.76, "stable_charges": null, "transition_levels": [{"charges": "+2/0", "above_valence_band_eV": null, "below_conduction_band_eV": null}, {"charges": "0/-1", "above_valence_band_eV": 1.79, "below_conduction_band_eV": 0.96}]}, "structure": {"cell": {"a": 5.456, "b": 5.64, "c": 9.451, "beta": 124.56}, "sites": [["Ca", "4e", 0.2319, 0.0589, 0.7487], ["Pt", "2a", 0, 0, 0], ["Sn", "2d", 0.5, 0, 0.5], ["O", "4e", 0.1398, 0.2014, 0.4462], ["O", "4e", 0.245, 0.6999, 0.4441], ["O", "4e", 0.3537, 0.0382, 0.2471]], "relaxed_in": "r²SCAN", "starting_structure": "a calculated one from the Alexandria database"}, "ground_state": {"method": "r²SCAN", "program": "our DFT code", "energy_above_hull_meV_per_atom": 37, "magnetic_order": "none"}, "notes_on_the_results": {"notes": ["Charges from +3 to −1 were calculated, in a supercell of 80 atoms whose images lie 10.9 Å apart. There, at one mean-value k-point, away from Γ, VASP relaxed 18 defect structures with PBEsol, and then, with r²SCAN, the best at each charge that the defect held. A relaxation stops, often at its first step in the second functional, once it is predicted to gain under 4 meV more in the first or 8 meV in the second, and that gain is counted. One that runs out of steps may have up to 50 meV left. The size correction (after Kumagai and Oba) uses a static permittivity of 12.8 to 15.7 by axis. Of three sites it is on the one that is lowest at a charge of −1, by 0.00 and 0.05 eV in PBEsol. Its other charges were started only there, and on another site its levels may differ.", "VASP then ran HSE06 on four of the defect's structures and on the perfect cell, with the atoms held. Those are the states that were stable in r²SCAN or might become so, and the hybrid hasn't tested any other charge. The valence-band top is the perfect cell's highest level, moved by r²SCAN's step from its k-point to the true top, and the gap of 2.8 eV is HSE06's by our DFT code. These values leave out spin–orbit coupling, which narrows the ground state's gap by 0.09 eV.", "At a charge of +1 it was run only without spin, between two states that have spin. So a lower state there may have been missed, and the level that skips it isn't settled.", "As the Fermi level rises through the gap, the defect's charge seems to go from +2 to 0, then −1. (+2/0) isn't settled, and came out 0.31 eV above the valence-band top and 2.45 eV below the conduction-band bottom. It takes more than one electron at once (negative U), and there the charge +1 lies 0.54 eV higher. (0/−1) lies 1.79 eV above the valence-band top and 0.96 eV below the conduction-band bottom.", "Counting from the valence-band top, the study from r²SCAN's energies, in the same gap, has (+1/0) at 0.51 eV; (0/−1) at 1.85 eV.", "At a charge of −1, it has 1 Pt at 1.99 Å, 1 Sn at 2.03 Å and 3 Ca at 2.30 to 2.65 Å, where O had 1 Pt at 2.03 Å, 1 Sn at 2.07 Å and 3 Ca at 2.33 to 2.73 Å. At a charge of 0, with one unpaired electron and 71% of the atoms' spin on one N, it has 1 Pt at 1.94 Å, 1 Sn at 2.13 Å and 3 Ca at 2.37 to 2.79 Å, where O had 1 Pt at 2.03 Å, 1 Sn at 2.07 Å and 3 Ca at 2.33 to 2.73 Å. At a charge of +2, with one unpaired electron and 65% of the atoms' spin on one N, it has 1 O at 1.39 Å, 1 Pt at 1.93 Å, 1 Sn at 2.27 Å and 1 Ca at 2.64 Å, where O had 1 Pt at 2.03 Å, 1 Sn at 2.07 Å and 3 Ca at 2.33 to 2.73 Å (of which 2 Ca are now 2.94 to 2.98 Å away), and lies 0.6 Å off the site, and one O atom has moved 0.9 Å towards the defect's site.", "At a charge of +2, HSE06 leaves a force of 1.5 eV/Å, net of any in the perfect cell, on an atom, so that state might gain up to some tenths of an eV by relaxing."], "on_the_method": {"known_error": "Only two deep acceptors' levels were checked, which were 0.06 and 0.13 eV deeper than measured."}}, "run_times": {"this_property": ["Our DFT code, r²SCAN single point (20 atoms, 36 k-points): 11 s on 4 vCPUs (AMD EPYC).", "Our DFT code, HSE06 single point with band energies (20 atoms, 40 k-points, bands at 2 k-points): 87 s on 16 vCPUs (AMD EPYC).", "Our DFT code, r²SCAN single point with band energies (20 atoms, 72 k-points, bands at 4 k-points): 14 s on 4 vCPUs (AMD EPYC).", "Our DFT code, r²SCAN DFPT Γ-point phonons, permittivity and Born charges with their ground state (20 atoms, 72 k-points, further k-points of its own for the field's response): 91 s on 16 vCPUs (AMD EPYC).", "pydefect, finite-size charge corrections, 23 runs: 2 to 3 s each on 4 vCPUs (AMD EPYC), summing to 55 s.", "Its runs, timed or not, include those on the perfect crystal, and the semilocal search for the defect's structures."]}}